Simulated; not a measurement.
{"formula": "UMn2", "space_group": "Fd-3m", "property": "surface energy and work function", "of": {"face": "(1 1 0)", "terminations": ["UMn, with Mn at 1.29 Å beneath it as cut", "Mn, with UMn at 1.29 Å beneath it as cut"]}, "method": {"name": "r²SCAN on a slab", "program": "dft", "known_error": "In our r²SCAN tests on four faces of Fe and Ni, work functions were 0.25 to 1.0 eV too low, and Fe's mean surface energy matched measurement; other magnets' are untested."}, "notes": ["The slab was started in the crystal's magnetic order, and no other was tried at the face.", "Its f electrons can settle in other orbitals than the crystal's, which isn't checked directly. In our tests that moved a metal's surface energy by about 0.1 J/m², and made an oxide's far too high.", "The surface stress is rough: in our test on one face of a metal, it went from 0.8 to 1.9 N/m with the mesh and the thickness.", "The moments are sizes, for each element's outermost atoms, however deep those lie. Each is within a sphere whose radius is about 0.4 of its atom's shortest bond, so a change in that bond at the face changes the value by that alone.", "The cut breaks 37.0 U–Mn (3.03 Å), 15.9 Mn–Mn (2.58 Å) and 5.3 U–U (3.17 Å) bonds per nm², for the two new faces together.", "The slab's two sides differ, so its energy and stress are their means, and any pair of numbers is in the order of the terminations.", "The slab is bare and stoichiometric. A learned potential (PET-OMat) chose its cut and starting positions, from which r²SCAN relaxed it, with its middle held. A reconstruction may have been missed, and no other thickness was tried.", "The values leave out spin–orbit coupling.", "The remaining notes are on the crystal's structure and ground state.", "A partly filled 5f shell has several states in r²SCAN, and a calculation can end in one that is up to 0.1 eV per atom above the lowest, with another gap and another ranking of the magnetic orders. In our tests, r²SCAN's volumes for metals with moments on uranium ran from 4% too small to 7% too large.", "DFT can miss strong correlation in the 5f bands of uranium, so the real states at the Fermi level may be quite different.", "r²SCAN can give a metal moments that are too large, or that the real one lacks, and can choose the wrong order.", "r²SCAN's large moments on Mn made several metals' volumes over 5% too large in our tests."], "caution": "The crystal's structure or ground state is in some doubt; see the notes after the results.", "values": {"mean_surface_energy_J_per_m2": 1.72, "work_function_eV": [3.23, 3.82], "mean_tensile_surface_stress_averaged_over_directions_N_per_m": 0.6, "outer_atoms_move_out_from_slab_middle_A": [{"Mn": -0.01, "U": -0.15}, {"Mn": 0.09}], "moment_within_spheres_of_topmost_atoms_μB": [{"Mn": 3.68, "U": 2.62}, {"Mn": 4.03, "U": 2.45}], "their_moment_within_spheres_in_the_crystal_μB": [{"Mn": 3.0, "U": 2.5}, {"Mn": 3.0, "U": 2.5}]}, "structure": {"origin_choice": 2, "cell": {"a": 7.31}, "sites": [["U", "8a", 0.125, 0.125, 0.125], ["Mn", "16d", 0.5, 0.5, 0.5]], "relaxed_in": "r²SCAN", "starting_structure": "a measured one from the Crystallography Open Database", "slab": {"atoms": 24, "thickness_A": 10.3, "surface_cell": {"a": 5.17, "b": 7.31, "gamma": 90.0}}}, "ground_state": {"method": "r²SCAN", "program": "dft", "energy_above_hull_meV_per_atom": 121, "magnetic_order": "ferrimagnetic"}, "notes_on_the_results": {"notes": ["Another cut of this face gives 1.75 J/m².", "The remaining notes are on the crystal's structure and ground state.", "Its volume ends 8% larger than in the measured structure from which it began, which is beyond the usual error.", "The crystal's relaxation began in space group Imma with 6 atoms in the primitive cell, and ended within 0.03 Å of the higher symmetry of space group Fd-3m.", "The ground state's moments on uranium are the spins alone, without the orbital moments that spin–orbit coupling brings. The real moments on uranium, and their order, may be quite different, and in many such metals they vanish."]}, "run_times": {"this_property": ["The learned potential PET-OMat, first guess at the structure, which DFT may not use (6 atoms): 10 s on 4 vCPUs (AMD EPYC).", "The learned potential PET-OMat, screening and relaxations of candidate slabs, 3 runs (at most 96 atoms): from 67 s (1 face) to 5.7 min (7 faces) on 16 vCPUs (AMD EPYC), summing to 8.5 min.", "r²SCAN relaxation in a fixed cell, 6 runs (spin-polarised, cell with vacuum): from 2.1 min (18 atoms, 49 k-points, 8 steps) to 26 min (36 atoms, 28 k-points, 21 steps) on 16 vCPUs (AMD EPYC), summing to 61 min.", "r²SCAN single point, 9 runs (spin-polarised): from 82 s (12 atoms, 1,152 k-points) to 15 min (36 atoms, 66 k-points, cell with vacuum) on 16 vCPUs (AMD EPYC), summing to 36 min.", "r²SCAN single point, 2 runs (6 atoms, spin-polarised): 2.2 min (2,178 k-points) and 4.2 min (2,288 k-points) on 4 vCPUs (AMD EPYC).", "Together these used 28 vCPU-hours.", "These runs were for 6 cuts of its faces together."]}}